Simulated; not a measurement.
{"formula": "Na3Gd(CO3)3", "space_group": "Ama2", "property": "magnetic ground state among collinear orders", "method": {"name": "r²SCAN", "program": "dft", "known_error": "On compounds whose moments are Gd's in our tests, it told rightly whether a magnet has a net moment or is an antiferromagnet in 74 of 88, and gave a net moment to 14 of the 68 antiferromagnets. Its competing phases and elements may have used one too. Put on one zero, their energies agreed within 0.13 meV per atom in nine of ten, but about one magnetic run in fifty ended in another state."}, "notes": ["The moments are spins alone, and a site's is that within a sphere whose radius is about 0.4 of its atom's shortest bond.", "The gap in r²SCAN is typically 20 to 30% too narrow, by our tests."], "caution": "Some of these results are doubtful; see the notes after them.", "structure": {"cell": {"a": 9.917, "b": 10.948, "c": 7.088}, "sites": [["Na", "4a", 0, 0, 0], ["Na", "4b", 0.25, 0.0181, 0.3167], ["Na", "4b", 0.25, 0.2955, 0.4301], ["Gd", "4b", 0.25, 0.2279, 0.9291], ["C", "4b", 0.25, 0.0122, 0.702], ["C", "8c", 0.0013, 0.2947, 0.7563], ["O", "4b", 0.25, 0.0097, 0.8864], ["O", "4b", 0.25, 0.1169, 0.6215], ["O", "4b", 0.25, 0.4128, 0.108], ["O", "8c", 0.0119, 0.1935, 0.8447], ["O", "8c", 0.1093, 0.3589, 0.7303], ["O", "8c", 0.1134, 0.1662, 0.1982]], "relaxed_in": "r²SCAN", "starting_structure": "a measured one from the Crystallography Open Database"}, "values": {"magnetic_order": "ferromagnetic", "kind_of_order_is_decided_in_this_method": false, "net_moment_μB_per_formula_unit": 7.0, "magnetisation_T": 0.42, "site_moments_μB": {"Gd": 6.9}}, "ground_state": {"method": "r²SCAN", "program": "dft", "energy_above_hull_meV_per_atom": 0}, "notes_on_the_results": {"notes": ["The lowest orders that were compared lie within 1 meV per magnetic atom of each other, so in this method the crystal would order only below about 10 K, if at all, unless other pairs of spins couple more strongly.", "The magnetic order is undecided, since the lowest states are too close to rank with confidence. One of them has opposed spins and no net moment, and the values are for another.", "This is the lowest state found from nine collinear starts. The gap depends on the order: in r²SCAN and on the same k-points, another state, with opposed spins and no net moment, has a gap that is 0.06 eV wider."]}}